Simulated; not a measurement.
{"formula": "LaRhO3", "space_group": "Pnma", "property": "relaxed structure and ground state", "method": {"name": "BEEF-vdW", "program": "VASP 6.6.1", "in_general": "The crystal is relaxed with density functional theory in VASP, a plane-wave PAW code, using BEEF-vdW, a nonlocal van der Waals functional that was trained on molecules, solids and surfaces, with spin. DFT starts from a learned potential's guess (PET-MAD or PET-OMat) where that lies near the starting structure, and from the starting structure too where the guess goes far. A few collinear magnetic orders are tried wherever a moment survives, and the relaxation keeps the starting symmetry unless such an order lowers it. All this is at 0 K, for perfectly ordered crystals, without zero-point energy, spin–orbit coupling or a Hubbard U. VASP gives the energies, forces and stresses, and our own optimiser moves the atoms and the cell, with the stress corrected for the finite cutoff."}, "values": {"volume_Å3_per_atom": 13.02, "density_g_per_cm3": 7.39, "formation_energy_eV_per_atom": -2.153, "band_gap_eV": 0.58, "least_direct_gap_eV": 0.58, "magnetic_order": "none"}, "structure": {"cell": {"a": 5.87, "b": 7.971, "c": 5.564}, "sites": [["La", "4c", 0.0665, 0.25, 0.4825], ["Rh", "4a", 0, 0, 0], ["O", "4c", 0.4691, 0.25, 0.604], ["O", "8d", 0.1979, 0.5518, 0.6906]], "relaxed_in": "BEEF-vdW", "starting_structure": "a measured one from the Crystallography Open Database", "before_relaxation": {"space_group": "Pnma", "cell": {"a": 5.7, "b": 7.897, "c": 5.524}, "sites": [["La", "4c", 0.057, 0.25, 0.486], ["Rh", "4a", 0, 0, 0], ["O", "4c", 0.4796, 0.25, 0.5918], ["O", "8d", 0.2022, 0.5475, 0.697]]}}, "measured": ["Measured at 294 K: a = 5.700 Å, b = 7.897 Å and c = 5.524 Å (Macquart et al., Crystal Growth & Design, 2006; COD 4511446). The relaxed volume is 4.7% larger. In the measured cell, the relaxed fractional coordinates put every atom within 0.09 Å of its measured place."], "notes_on_the_results": {"notes": ["Relaxed LaRhO₃: space group Pnma, 20 atoms in the primitive cell, 13.02 Å³ per atom, 7.39 g/cm³", "Neighbours: La has 8 O at 2.37 to 2.78 Å [1 more O at 3.31 Å]. Rh has 6 O (2 at 2.08, 2 at 2.11 and 2 at 2.12 Å) [RhO₆ octahedron]. O1 has 2 Rh at 2.08 Å (146° apart) and 2 La at 2.37 and 2.46 Å. O2 has 2 Rh at 2.11 and 2.12 Å (146° apart) and 3 La (1 at 2.41, 1 at 2.65 and 1 at 2.78 Å). The shortest La–Rh distance is 3.23 Å, La–La 3.91 Å and Rh–Rh 3.99 Å.", "Formation energy: −2.153 eV per atom, from double hcp La (space group P6_3/mmc), fcc Rh (space group Fm-3m) and O₂ molecules.", "Magnetism: no moments survive from a start with parallel spins.", "Band gap (BEEF-vdW): 0.58 eV, direct, at Γ. The conduction bands are as low at a point near k = (0, 0.2, 0), to within 0.01 eV. Here k is in the reciprocal axes of the conventional cell."]}, "run_times": {"this_calculation": ["VASP, BEEF-vdW single point, 3 runs (20 atoms): from 2.0 min (24 k-points, spin-polarised, light settings) to 4.2 min (128 k-points) on 32 vCPUs (AMD EPYC), summing to 9.1 min.", "The learned potential PET-OMat, finite-difference Hessian to precondition DFT's relaxation (20 atoms): 16 s on 4 vCPUs (AMD EPYC).", "VASP, BEEF-vdW relaxation (20 atoms, 36 k-points, 5 steps): 6.2 min on 32 vCPUs (AMD EPYC).", "VASP, BEEF-vdW single point with band energies (20 atoms, 72 k-points, bands at 125 k-points): 11 min on 32 vCPUs (AMD EPYC).", "Together these used 14 vCPU-hours."]}}